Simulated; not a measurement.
{"formula": "La3Ag2Ga9", "space_group": "Immm", "property": "orbital make-up of the electronic states", "method": {"name": "r²SCAN, with Löwdin's projections of the states", "program": "our DFT code", "known_error": "In our tests on 61 crystals, our DFT code and VASP agreed within 0.05 eV on a centre and 1 point on a share nine times in ten, but another choice of orbitals often changes a share by 10 to 60% of itself, and typically moves a centre by 0.1 eV, or by 0.3 for an early metal's d and 0.7 for a metal's p."}, "notes": ["Our DFT code projects the states on free atoms' orbitals, made orthogonal by Löwdin's method, and our own script averages over energy, so counts and shares are approximate.", "A shell's centre is the mean energy of the middle 80% of its filled states, over all its element's atoms, and its marks are the means around their 10% and 90% points. Its count includes its share of the bonds, so a formally empty shell has one too.", "Energies are from the Fermi level, and states are counted down to −12 eV, or −17 for La 5d, Ga 4s and Ga 4p. A shell may have gaps between its marks, so its centre is a mean and needn't be a level. Weight in a distant band can pull a mark far out, and the centre too.", "Densities of states are of both spins, and are converged to about 5%, except beside narrow peaks and in dips. Those at the Fermi level are averaged over about 0.1 eV, so beside a steep edge they take in its tail.", "The rest of the states lies in shells that aren't named, such as most elements' outer s, or in no orbital, as between the atoms. Most metals' empty p shells aren't projected on, so their neighbours' counts and shares take in part of that weight.", "The d shell of La is wide enough to take in part of the neighbours' states, so its weight in the filled states and at the Fermi level can be too high.", "The f shell of La is empty in the free atom, so its count is mixed in from other states, and its weight in the filled states and at the Fermi level depends much on the projection."], "structure": {"cell": {"a": 4.415, "b": 9.86, "c": 13.242}, "sites": [["La", "2a", 0, 0, 0], ["La", "4i", 0, 0, 0.3175], ["Ag", "4h", 0, 0.2231, 0.5], ["Ga", "2d", 0.5, 0, 0.5], ["Ga", "8l", 0, 0.2703, 0.1416], ["Ga", "8l", 0, 0.3703, 0.3315]], "relaxed_in": "r²SCAN", "starting_structure": "a calculated one from the Alexandria database"}, "values": {"filled_shells": {"La 5d": {"electrons_per_atom": 2.2, "centre_eV": -2.65, "lower_mark_eV": -7.4, "upper_mark_eV": -0.5}, "La 4f": {"electrons_per_atom": 0.2, "centre_eV": -1.8, "lower_mark_eV": -5.3, "upper_mark_eV": -0.2}, "Ag 4d": {"electrons_per_atom": 9.7, "centre_eV": -5.45, "lower_mark_eV": -6.3, "upper_mark_eV": -4.4}, "Ga 4s": {"electrons_per_atom": 1.1, "centre_eV": -6.62, "lower_mark_eV": -9.4, "upper_mark_eV": -2.3}, "Ga 4p": {"electrons_per_atom": 2.1, "centre_eV": -3.23, "lower_mark_eV": -7.6, "upper_mark_eV": -0.9}}, "states_at_the_fermi_level_per_eV_per_atom": 0.35, "mean_states_per_eV_per_atom_in_ranges_from_the_fermi_level": {"−1.5 to 0 eV": 0.39, "−0.3 to 0 eV": 0.3, "0 to 0.3 eV": 0.46, "0 to 1.5 eV": 0.52}, "shares_at_the_fermi_level_percent": {"La 5d": 37, "Ga 4p": 37, "Ga 4s": 11, "La 4f": 6, "Ag 4d": 3, "the rest": 6}, "states_at_the_fermi_level_per_eV_per_atom_of_its_element": {"La 5d": 0.6, "La 4f": 0.097, "Ag 4d": 0.067, "Ga 4s": 0.058, "Ga 4p": 0.2}}, "ground_state": {"method": "r²SCAN", "program": "our DFT code", "energy_above_hull_meV_per_atom": 53, "magnetic_order": "none"}, "notes_on_the_results": {"notes": ["Within 1.5 eV of the Fermi level the density of states, per eV and atom and averaged over about 0.1 eV, is highest (0.93) at the upper end of that range. Within 1.5 eV of the Fermi level it is lowest (0.30) at −0.10 eV."]}, "run_times": {"this_property": ["Our DFT code, r²SCAN single point with density of states (14 atoms, 9×9×9 k-mesh, 16×16×16 k-mesh for the density of states): 2.5 min on 16 vCPUs (Intel Xeon)."]}}